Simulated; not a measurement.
{"material": "KTaO₃/Sr₀.₅Pb₀.₅HfO₃ on KTaO₃(001)", "family": "junctions of perovskite oxides", "design": {"substrate": "KTaO3", "face": "001", "first": "KTaO3", "second": "Sr0.5Pb0.5HfO3"}, "junction": "KTaO₃/Sr₀.₅Pb₀.₅HfO₃ on KTaO₃(001)", "structure": "perovskite", "substrate": "KTaO₃", "face": "(001)", "method": {"program": "dft", "version": "0.2.0 for most permittivities and relaxations of superlattices", "settings": "PAW at 520 eV. Each layer is relaxed in r²SCAN as a strained bulk crystal. Its band edges are those of a dielectric-dependent hybrid, which is PBE0 with its share of exact exchange set once to the inverse of the layer's electronic permittivity in r²SCAN. r²SCAN adds the shifts from a finer k-mesh and from spin–orbit coupling. The potentials at the atoms of an r²SCAN superlattice line up the two layers, whose middles are held while the interfaces relax, and the barriers are the mean of its two interfaces'."}, "check_against_measurements": {"summary": "The barrier for holes was compared with five measured junctions (Schafranek et al., 2011; Treske et al., 2015; Baniecki et al., 2017; Kim et al., 2019; Hoffmann et al., 2026), which are too few for a verdict. Two of the five are photoemission values that their authors think 0.3 and 0.4 eV too small, and two more junctions were left out since laboratories disagree. Its mean error was 0.58 eV in a value, more than the measured values' mean size of 0.34 eV, and 0.43 eV in a change between two junctions, which beats predicting no change (0.73 eV) only through one of the five. Two barriers calculated as 1.1 eV were measured as 0.16 and 0.30 eV, and one calculated as −0.54 eV as 0.15 eV. HSE06, which hadn't been chosen beforehand, did better on the same five, with 0.37 eV in a value and 0.16 eV in a change. The barrier for electrons did worse than predicting no change, with a mean error of 1.2 eV on six junctions, whose values were derived from valence offsets and gaps, or from tunnelling fits that their authors call underestimates (Kim et al., 2017 and 2019; Cho et al., 2021). Alloys and the gaps are unchecked.", "properties": {"barrier for holes": {"bar": "missed, with too few cases, an error in a change of 0.43 eV, against a bar of 0.35 and 0.73 for predicting no change, and an error in a value of 0.58 eV, against a bar of 0.17", "least_change_taken_as_resolved": "0.75 eV"}}, "failed": {"barrier for electrons": "an error in a change of 0.83 eV, against a bar of 0.13 and 0.27 for predicting no change"}}, "warnings": "An alloy is one small ordered cell, the interfaces are undoped, and the atoms don't vibrate. Whether a layer could be grown, or would relax its strain, separate or take another structure, is untested. Each bulk layer keeps a centre of inversion, so a ferroelectric is calculated unpolarised. The superlattice's free planes can polarise. In five junctions with a titanate, barring their moves in the plane changed the r²SCAN line-up by up to 0.05 eV. Relaxed in the DFT code's r²SCAN, eleven alloys' lattice constants lay from 0.1% below to 0.8% above the interpolated ones, so an alloy's strains can be out by that much. Two B cations in equal amounts are in rock-salt order, whose gap may be far from a random alloy's. The layers share an AO plane at one interface and a BO₂ plane at the other, and the barriers are the mean of the two. Those planes leave no charge even where the cations' valences differ, so any electron gas is left out.", "definitions": "The barrier for electrons is the second layer's conduction edge less the first's, and that for holes is the first's valence edge less the second's. Of the four methods, the last is the result, and the only one that the check against measurements speaks of. The substrate only sets the lattice in the plane. Strain is positive under tension, against a lattice that in an alloy is interpolated linearly between calculated ones.", "barriers_from_the_first_layer_into_the_second_eV": {"r²SCAN": {"electrons": 1.796, "holes": -0.739}, "HSE06": {"electrons": 1.698, "holes": -1.001}, "dielectric-dependent hybrid": {"electrons": 1.683, "holes": -0.972}, "that hybrid with spin–orbit coupling": {"electrons": 1.081, "holes": -0.979}}, "calculated_alignment": "staggered (type II)", "layers": [{"material": "KTaO₃", "is_an_ordered_model_of_an_alloy": false, "strains_along_the_cell_vectors_in_the_plane_percent": [0.0, 0.0], "principal_strains_in_the_plane_percent": [0.0, 0.0], "strain_along_the_growth_percent": -0.0, "mean_bonds_A": {"Ta–O": 1.995}, "mean_B_O_B_angles_degrees": {"in the plane": 180.0, "across the plane": 180.0}, "electronic_permittivity_r2scan": 4.91, "share_of_exact_exchange": 0.204, "orbitals_of_the_edges_r2scan": {"valence": {"O 2p": 1.0}, "conduction": {"Ta 5d": 1.0}}, "gap_eV": {"r²SCAN": 2.626, "HSE06": 3.579, "dielectric-dependent hybrid": 3.922, "that hybrid with spin–orbit coupling": 3.775}, "structure_before_relaxing_A": {"symbols": ["O", "O", "O", "O", "O", "O", "O", "O", "O", "O", "O", "O", "Ta", "Ta", "Ta", "Ta", "K", "K", "K", "K"], "cell": [[5.643, 0.0, 0.0], [0.0, 5.643, 0.0], [0.0, 0.0, 7.98]], "positions": [[1.269675, 1.551825, -0.19951], [4.091175, 1.269675, 0.19951], [1.551825, 4.373325, -0.19951], [4.373325, 4.091175, 0.19951], [0.282136, 0.0, 1.995], [2.539364, 2.8215, 1.995], [1.269675, 1.551825, 4.18951], [4.091175, 1.269675, 3.79049], [1.551825, 4.373325, 4.18951], [4.373325, 4.091175, 3.79049], [-0.282136, 0.0, 5.985], [3.103636, 2.8215, 5.985], [0.0, 0.0, 0.0], [2.8215, 2.8215, 0.0], [0.0, 0.0, 3.99], [2.8215, 2.8215, 3.99], [2.8215, 0.0, 1.995], [0.0, 2.8215, 1.995], [2.8215, 0.0, 5.985], [0.0, 2.8215, 5.985]]}, "structure_after_relaxing_A": {"symbols": ["O", "O", "O", "O", "O", "O", "O", "O", "O", "O", "O", "O", "Ta", "Ta", "Ta", "Ta", "K", "K", "K", "K"], "cell": [[5.643, 0.0, 0.0], [0.0, 5.643, 0.0], [0.0, 0.0, 7.979833]], "positions": [[1.410542, 1.410984, 7.979311], [4.232042, 1.410516, 0.000522], [1.410958, 4.232484, 7.979311], [4.232458, 4.232016, 0.000522], [0.000791, -5.2e-05, 1.994958], [2.820709, 2.821448, 1.994958], [1.410542, 1.410984, 3.990439], [4.232042, 1.410516, 3.989395], [1.410958, 4.232484, 3.990439], [4.232458, 4.232016, 3.989395], [5.642209, 5.2e-05, 5.984875], [2.822291, 2.821552, 5.984875], [0.0, -0.0, 0.0], [2.8215, 2.8215, 0.0], [0.0, -0.0, 3.989917], [2.8215, 2.8215, 3.989917], [2.821659, -0.000217, 1.994958], [-0.000159, 2.821283, 1.994958], [2.821341, 0.000217, 5.984875], [0.000159, 2.821717, 5.984875]]}}, {"material": "Sr₀.₅Pb₀.₅HfO₃", "is_an_ordered_model_of_an_alloy": true, "strains_along_the_cell_vectors_in_the_plane_percent": [-2.66, -2.66], "principal_strains_in_the_plane_percent": [-2.66, -2.66], "strain_along_the_growth_percent": 2.63, "mean_bonds_A": {"Hf–O": 2.069}, "mean_B_O_B_angles_degrees": {"in the plane": 153.6, "across the plane": 172.0}, "electronic_permittivity_r2scan": 4.93, "share_of_exact_exchange": 0.203, "orbitals_of_the_edges_r2scan": {"valence": {"O 2p": 0.756, "Pb 6s": 0.237}, "conduction": {"O 2s": 0.117, "O 2p": 0.098, "Hf 5s": 0.006, "Hf 6s": 0.011, "Hf 5d": 0.05, "Sr 5s": 0.056, "Pb 6p": 0.656}}, "gap_eV": {"r²SCAN": 3.683, "HSE06": 4.276, "dielectric-dependent hybrid": 4.632, "that hybrid with spin–orbit coupling": 3.877}, "structure_before_relaxing_A": {"symbols": ["O", "O", "O", "O", "O", "O", "O", "O", "O", "O", "O", "O", "Hf", "Hf", "Hf", "Hf", "Sr", "Pb", "Sr", "Pb"], "cell": [[5.643, 0.0, 0.0], [0.0, 5.643, 0.0], [0.0, 0.0, 8.331513]], "positions": [[1.269675, 1.551825, -0.208293], [4.091175, 1.269675, 0.208293], [1.551825, 4.373325, -0.208293], [4.373325, 4.091175, 0.208293], [0.282143, 0.0, 2.082878], [2.539357, 2.8215, 2.082878], [1.551825, 1.269675, 4.374049], [4.373325, 1.551825, 3.957464], [1.269675, 4.091175, 4.374049], [4.091175, 4.373325, 3.957464], [-0.282143, 0.0, 6.248635], [3.103643, 2.8215, 6.248635], [0.0, 0.0, 0.0], [2.8215, 2.8215, 0.0], [0.0, 0.0, 4.165756], [2.8215, 2.8215, 4.165756], [2.8215, 0.0, 2.082878], [0.0, 2.8215, 2.082878], [2.8215, 0.0, 6.248635], [0.0, 2.8215, 6.248635]]}, "structure_after_relaxing_A": {"symbols": ["O", "O", "O", "O", "O", "O", "O", "O", "O", "O", "O", "O", "Hf", "Hf", "Hf", "Hf", "Sr", "Pb", "Sr", "Pb"], "cell": [[5.643, 0.0, 0.0], [0.0, 5.643, 0.0], [0.0, -0.034654, 8.41367]], "positions": [[1.098624, 1.689045, 8.322818], [3.892797, 1.072461, 0.077017], [1.750203, 4.535886, 8.336653], [4.544376, 3.919302, 0.090852], [0.131421, -0.008663, 2.103418], [2.659625, 2.812837, 2.103418], [1.750203, 1.055134, 4.283852], [4.544376, 1.706372, 4.115983], [1.098624, 3.901975, 4.297687], [3.892797, 4.553213, 4.129818], [5.511579, -0.02599, 6.310253], [2.983375, 2.79551, 6.310253], [-0.0, 0.0, -0.0], [2.8215, 2.8215, -0.0], [-0.0, -0.017327, 4.206835], [2.8215, 2.804173, 4.206835], [2.80813, -0.008663, 2.103418], [0.065913, 2.812837, 2.103418], [2.83487, -0.02599, 6.310253], [-0.065913, 2.79551, 6.310253]]}}], "superlattice": {"thicknesses_A": {"KTaO₃": 21.9, "Sr₀.₅Pb₀.₅HfO₃": 27.3}, "atoms_held": [1, 3, 6, 8, 11, 14, 17, 20, 23, 26, 29, 31, 34, 36, 39, 42, 45, 48, 51, 53, 56, 59, 63, 66, 70, 73, 76, 79, 82, 85, 89, 92, 95, 98, 102, 105, 108, 111, 115, 118], "structure_before_relaxing_A": {"symbols": ["O", "O", "O", "O", "O", "O", "O", "O", "O", "O", "O", "O", "O", "O", "O", "O", "O", "O", "O", "O", "O", "O", "O", "O", "O", "O", "O", "O", "O", "O", "O", "O", "O", "Ta", "Ta", "Ta", "Ta", "Ta", "Ta", "Ta", "Ta", "Ta", "Ta", "Ta", "K", "K", "K", "K", "K", "K", "K", "K", "K", "K", "K", "O", "O", "O", "O", "O", "O", "O", "O", "O", "O", "O", "O", "O", "O", "O", "O", "O", "O", "O", "O", "O", "O", "O", "O", "O", "O", "O", "O", "O", "O", "O", "O", "O", "O", "O", "O", "O", "O", "O", "Hf", "Hf", "Hf", "Hf", "Hf", "Hf", "Hf", "Hf", "Hf", "Hf", "Hf", "Hf", "Hf", "Sr", "Sr", "Sr", "Pb", "Pb", "Pb", "Sr", "Sr", "Sr", "Sr", "Pb", "Pb", "Pb"], "cell": [[5.643, 0.0, 0.0], [0.0, 5.643, 0.0], [0.0, -0.112625, 49.288968]], "positions": [[1.410542, 1.298358, 49.288446], [1.410542, 1.410984, 7.979311], [1.410542, 1.410984, 15.959144], [4.232042, 1.410516, 7.980355], [4.232042, 1.410516, 15.960188], [1.410958, 4.119859, 49.288446], [1.410958, 4.232484, 7.979311], [1.410958, 4.232484, 15.959144], [4.232458, 4.232016, 7.980355], [4.232458, 4.232016, 15.960188], [0.000791, -5.2e-05, 1.994958], [0.000791, -5.2e-05, 9.974791], [0.000791, -5.2e-05, 17.954624], [2.820709, 2.821448, 1.994958], [2.820709, 2.821448, 9.974791], [2.820709, 2.821448, 17.954624], [1.410542, 1.410984, 3.990439], [1.410542, 1.410984, 11.970272], [1.410542, 1.410984, 19.950105], [4.232042, 1.410516, 3.989395], [4.232042, 1.410516, 11.969228], [4.232042, 1.410516, 19.949061], [1.410958, 4.232484, 3.990439], [1.410958, 4.232484, 11.970272], [1.410958, 4.232484, 19.950105], [4.232458, 4.232016, 3.989395], [4.232458, 4.232016, 11.969228], [4.232458, 4.232016, 19.949061], [5.642209, 5.2e-05, 5.984875], [5.642209, 5.2e-05, 13.964708], [2.822291, 2.821552, 5.984875], [2.822291, 2.821552, 13.964708], [2.822291, 2.821552, 21.944541], [-0.0, -0.0, -0.0], [-0.0, -0.0, 7.979833], [-0.0, -0.0, 15.959666], [2.8215, 2.8215, 7.979833], [2.8215, 2.8215, 15.959666], [-0.0, -0.0, 3.989917], [-0.0, -0.0, 11.96975], [-0.0, -0.0, 19.949583], [2.8215, 2.8215, 3.989917], [2.8215, 2.8215, 11.96975], [2.8215, 2.8215, 19.949583], [2.821659, -0.000217, 1.994958], [2.821659, -0.000217, 9.974791], [2.821659, -0.000217, 17.954624], [5.642841, 2.821283, 1.994958], [5.642841, 2.821283, 9.974791], [5.642841, 2.821283, 17.954624], [2.821341, 0.000217, 5.984875], [2.821341, 0.000217, 13.964708], [0.000159, 2.821717, 5.984875], [0.000159, 2.821717, 13.964708], [0.000159, 2.821717, 21.944541], [1.098624, 1.715035, 23.957106], [1.098624, 1.680381, 32.370776], [1.098624, 1.645727, 40.784446], [3.892797, 1.063797, 24.124975], [3.892797, 1.029143, 32.538645], [3.892797, 0.994489, 40.952315], [3.892797, 1.072461, 0.077017], [1.750203, 4.561876, 23.970941], [1.750203, 4.527222, 32.384611], [1.750203, 4.492568, 40.798281], [4.544376, 3.910638, 24.13881], [4.544376, 3.875984, 32.55248], [4.544376, 3.84133, 40.96615], [4.544376, 3.919302, 0.090852], [0.131421, -0.017327, 26.151376], [0.131421, -0.051981, 34.565046], [0.131421, -0.086635, 42.978716], [2.659625, 2.804173, 26.151376], [2.659625, 2.769519, 34.565046], [2.659625, 2.734865, 42.978716], [1.750203, 1.04647, 28.33181], [1.750203, 1.011816, 36.74548], [1.750203, 0.977162, 45.15915], [4.544376, 1.697708, 28.163941], [4.544376, 1.663054, 36.577611], [4.544376, 1.6284, 44.991281], [1.098624, 3.893311, 28.345645], [1.098624, 3.858657, 36.759315], [1.098624, 3.824003, 45.172985], [3.892797, 4.544549, 28.177776], [3.892797, 4.509895, 36.591446], [3.892797, 4.475241, 45.005116], [5.511579, 0.0, 21.944541], [5.511579, -0.034654, 30.358211], [5.511579, -0.069308, 38.771881], [5.511579, -0.103962, 47.185551], [2.983375, 2.786846, 30.358211], [2.983375, 2.752192, 38.771881], [2.983375, 2.717538, 47.185551], [-0.0, -0.008664, 24.047958], [-0.0, -0.043318, 32.461628], [-0.0, -0.077972, 40.875298], [2.8215, 2.812836, 24.047958], [2.8215, 2.778182, 32.461628], [2.8215, 2.743528, 40.875298], [2.8215, 2.8215, -0.0], [-0.0, -0.025991, 28.254793], [-0.0, -0.060645, 36.668463], [-0.0, -0.095299, 45.082133], [2.8215, 2.795509, 28.254793], [2.8215, 2.760855, 36.668463], [2.8215, 2.726201, 45.082133], [2.80813, -0.017327, 26.151376], [2.80813, -0.051981, 34.565046], [2.80813, -0.086635, 42.978716], [0.065913, 2.804173, 26.151376], [0.065913, 2.769519, 34.565046], [0.065913, 2.734865, 42.978716], [2.83487, 0.0, 21.944541], [2.83487, -0.034654, 30.358211], [2.83487, -0.069308, 38.771881], [2.83487, -0.103962, 47.185551], [5.577087, 2.786846, 30.358211], [5.577087, 2.752192, 38.771881], [5.577087, 2.717538, 47.185551]]}, "structure_after_relaxing_A": {"symbols": ["O", "O", "O", "O", "O", "O", "O", "O", "O", "O", "O", "O", "O", "O", "O", "O", "O", "O", "O", "O", "O", "O", "O", "O", "O", "O", "O", "O", "O", "O", "O", "O", "O", "Ta", "Ta", "Ta", "Ta", "Ta", "Ta", "Ta", "Ta", "Ta", "Ta", "Ta", "K", "K", "K", "K", "K", "K", "K", "K", "K", "K", "K", "O", "O", "O", "O", "O", "O", "O", "O", "O", "O", "O", "O", "O", "O", "O", "O", "O", "O", "O", "O", "O", "O", "O", "O", "O", "O", "O", "O", "O", "O", "O", "O", "O", "O", "O", "O", "O", "O", "O", "Hf", "Hf", "Hf", "Hf", "Hf", "Hf", "Hf", "Hf", "Hf", "Hf", "Hf", "Hf", "Hf", "Sr", "Sr", "Sr", "Pb", "Pb", "Pb", "Sr", "Sr", "Sr", "Sr", "Pb", "Pb", "Pb"], "cell": [[5.643, 0.0, 0.0], [0.0, 5.643, 0.0], [0.0, -0.112625, 49.288968]], "positions": [[1.285299, 1.359152, 49.095263], [1.410542, 1.410984, 7.979311], [1.410209, 1.410283, 15.960137], [4.232042, 1.410516, 7.980355], [4.23274, 1.410002, 15.963932], [1.509879, 4.282548, 49.118487], [1.410958, 4.232484, 7.979311], [1.411027, 4.23117, 15.957492], [4.232458, 4.232016, 7.980355], [4.23307, 4.230309, 15.962748], [0.025489, 0.013161, 1.961709], [0.000791, -5.2e-05, 9.974791], [0.006585, -0.006472, 17.955072], [2.802424, 2.815293, 2.033512], [2.820709, 2.821448, 9.974791], [2.813784, 2.821775, 17.955166], [1.410331, 1.404937, 4.001859], [1.410542, 1.410984, 11.970272], [1.444276, 1.373965, 19.985673], [4.240465, 1.409176, 3.986318], [4.232042, 1.410516, 11.969228], [4.229687, 1.404484, 19.949684], [1.405778, 4.234929, 3.995316], [1.410958, 4.232484, 11.970272], [1.418547, 4.236299, 19.987052], [4.236765, 4.238853, 3.981009], [4.232458, 4.232016, 11.969228], [4.198239, 4.262877, 19.972754], [5.640047, -0.000755, 5.982498], [5.642209, 5.2e-05, 13.964708], [2.82576, 2.823112, 5.995578], [2.822291, 2.821552, 13.964708], [2.845658, 2.792916, 21.911443], [-0.00516, 0.002145, -0.012951], [0.0, 0.0, 7.979833], [0.001334, -0.001179, 15.957973], [2.8215, 2.8215, 7.979833], [2.82194, 2.820828, 15.957336], [0.003924, 0.001037, 3.999839], [0.0, 0.0, 11.96975], [0.006611, 0.001523, 19.964017], [2.822098, 2.82102, 3.978221], [2.8215, 2.8215, 11.96975], [2.831599, 2.821861, 19.962777], [2.825874, -0.003332, 1.996621], [2.821659, -0.000217, 9.974791], [2.823657, -0.001355, 17.935267], [5.642023, 2.82029, 1.991543], [5.642841, 2.821283, 9.974791], [5.645648, 2.820101, 17.950265], [2.823178, -0.000218, 5.986271], [2.821341, 0.000217, 13.964708], [0.000323, 2.821978, 5.986121], [0.000159, 2.821717, 13.964708], [0.00877, 2.82637, 21.996166], [1.142584, 1.673056, 24.098502], [1.098624, 1.680381, 32.370776], [1.097792, 1.643978, 40.78753], [3.915692, 1.081727, 24.050852], [3.892797, 1.029143, 32.538645], [3.889761, 0.991127, 40.943566], [4.135735, 1.245534, -0.124168], [1.741427, 4.550179, 23.946777], [1.750203, 4.527222, 32.384611], [1.746785, 4.489989, 40.806645], [4.501548, 3.956912, 24.149989], [4.544376, 3.875984, 32.55248], [4.542927, 3.84128, 40.969294], [4.383936, 4.149227, -0.078734], [0.097412, -0.075164, 26.154518], [0.131421, -0.051981, 34.565046], [0.115472, -0.069665, 42.981969], [2.70839, 2.840127, 26.153819], [2.659625, 2.769519, 34.565046], [2.671445, 2.722818, 42.973706], [1.748486, 1.051308, 28.300366], [1.750203, 1.011816, 36.74548], [1.760196, 0.963364, 45.151839], [4.545243, 1.701635, 28.16374], [4.544376, 1.663054, 36.577611], [4.556238, 1.637747, 45.038669], [1.099766, 3.898096, 28.357397], [1.098624, 3.858657, 36.759315], [1.075925, 3.803697, 45.143257], [3.885029, 4.556424, 28.204198], [3.892797, 4.509895, 36.591446], [3.8895, 4.480085, 45.004315], [5.606035, 0.001946, 21.911445], [5.52325, -0.013704, 30.359621], [5.511579, -0.069308, 38.771881], [5.562041, -0.151529, 47.19096], [2.976289, 2.772101, 30.359505], [2.983375, 2.752192, 38.771881], [2.939688, 2.760289, 47.152794], [0.010465, -0.007928, 24.073701], [0.0, -0.043318, 32.461628], [-0.002804, -0.077923, 40.87264], [2.824102, 2.817269, 24.070432], [2.8215, 2.778182, 32.461628], [2.821451, 2.741415, 40.871667], [2.81736, 2.824184, -0.031087], [-0.002512, -0.023283, 28.258993], [0.0, -0.060645, 36.668463], [0.001573, -0.093385, 45.083147], [2.822625, 2.802541, 28.255807], [2.8215, 2.760855, 36.668463], [2.818246, 2.725348, 45.078265], [2.816043, -0.009596, 26.135066], [2.80813, -0.051981, 34.565046], [2.8067, -0.090044, 42.971642], [0.051171, 2.837648, 26.128243], [0.065913, 2.769519, 34.565046], [0.062397, 2.727561, 42.971833], [2.838111, 0.012234, 21.993998], [2.828204, -0.026853, 30.352933], [2.83487, -0.069308, 38.771881], [2.826224, -0.115068, 47.208965], [5.578434, 2.777264, 30.350164], [5.577087, 2.752192, 38.771881], [5.583944, 2.749467, 47.147413]]}}, "run_times": ["r²SCAN relaxation of a strained layer in the DFT code, 4 runs (20 atoms): 20 to 51 s each on 16 vCPUs (AMD EPYC, Intel Xeon).", "r²SCAN bands and permittivity of a strained layer in the DFT code, 2 runs (20 atoms): 50 to 212 s each on 16 vCPUs (AMD EPYC, Intel Xeon).", "r²SCAN, HSE06, dielectric-dependent hybrid and spin–orbit levels of a strained layer in the DFT code, 2 runs (20 atoms): 105 to 160 s each on 16 vCPUs (AMD EPYC).", "r²SCAN relaxation of the superlattice (120 atoms): 339 s on 16 vCPUs (Intel Xeon)."]}